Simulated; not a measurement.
{"material": "amorphous SiO₂/largely crystalline HfO₂ with an oxide layer of 75% Ta and 25% Dy", "family": "dipole layers between amorphous silica and largely crystalline hafnia", "design": {"dopant": "Dy", "codopant": "Ta", "share": 75}, "added_cations_1e14_per_cm2": {"Dy": 1.81, "Ta": 5.44}, "method": "Learned potentials made this structure. NEP89 quenched the two films, and PET-MAD relaxed them, and then, with every mass set to 25 u, melted the middle of the stack at 5000 K, held it at 3200 K for 4.5 ps, cooled it to 1400 K in 9 ps and then to 100 K, and relaxed it. r²SCAN in our DFT code at 500 eV (PAW, Γ point, dipole correction) then relaxed it for up to 12 steps, towards 0.12 eV/Å. Atoms tagged 0 stayed where the potentials put them, and those tagged 2 moved as one body. The undoped stacks' and crystalline oxides' values were calculated beforehand in our DFT code, with the same PAW files. A threshold shift is the vacuum step of a blank, which is the same stack with a layer of HfO₂, less this stack's. The learned potential is poor for open 4f shells, so it melted Y in place of Dy, and only the DFT relaxation tells the two apart. There Dy is trivalent, with its 4f electrons held in the core, so their levels are left out of the gap.", "check_against_measurements": "This method missed its check: for six elements, differences between mean shifts were 0.32 V off, where 0.25 was allowed and predicting no change gives 0.44. That supports a large change's direction, and not its size. The other quantities are unchecked. Measured with Dy alone, in other stacks: about −0.25 V from a 1 nm cap, of which an unknown share reached the interface (Van Elshocht et al., Journal of Vacuum Science and Technology B 27, 209, 2009).", "limits": "There is no silicon channel, gate metal or fixed charge, and the layer was put at the interface by hand. The potentials have no explicit long-range electrostatics. PET-MAD's energies favour large dipoles more than r²SCAN's do, so it probably exaggerates differences between layers. The slab's free faces can set its gap. The melt's height is fixed by an assumed volume for each oxide, which the added thickness mostly repeats.", "note": "This is one small glass. Its step scatters from glass to glass by 0.6 to 1.2 V, depending on the layer, so only the mean of many is a prediction. A state's shares are as our DFT code divides it among the atoms, and another division would give other shares.", "caution": "Some of these results are doubtful; see the notes after them.", "zero_of_the_shifts": "The blank only adds HfO₂ to HfO₂, which should shift nothing, yet its vacuum step lies 0.26 ± 0.05 V from that of the stack with no layer, for an unknown cause. So the zero of these shifts is unsure by about that much, and those from the blank were mostly more negative than the measured ones. This layer's mean shift is negative from the blank and positive from the stack with no layer, so the calculation doesn't show which way it moves a threshold.", "threshold_shift_of_all_cells_V": {"mean": -0.129, "standard_error": 0.079, "cells": 127, "mean_from_the_stack_with_no_layer": 0.136}, "r2SCAN": {"vacuum_step_hafnia_less_silica_eV": -1.207, "slab_gap_eV": 3.502, "highest_filled_state_shares": {"O": 0.95, "Si": 0.04, "Hf": 0.0, "Ta": 0.0, "Dy": 0.01}, "lowest_empty_state_shares": {"O": 0.35, "Si": 0.0, "Hf": 0.09, "Ta": 0.55, "Dy": 0.0}, "threshold_shift_V": -0.377, "largest_force_left_eV_per_angstrom": 0.097, "dopants": {"Dy": {"effective_coordination_number": 5.84, "oxygen_bond_angstrom": 2.26, "share_of_its_oxygens_on_Si": 0.64, "share_of_its_oxygens_on_Hf": 0.27}, "Ta": {"effective_coordination_number": 4.78, "oxygen_bond_angstrom": 1.929, "share_of_its_oxygens_on_Si": 0.08, "share_of_its_oxygens_on_Hf": 0.76}}, "Si_O_Si_bridges": 44, "oxygens_on_one_Si": 8, "O_O_bonds": 0}, "structure_from_the_learned_potentials": {"cell_angstrom": [10.5, 10.5, 30.0], "elements": "O O Si O O O O Si O O O Si O O O Si O Si Si O O O O O O O Si O Si Si O O O Si O O Si O Si O Si O O O O Si O O Si O Si O O O O Si O O Si O O Si Si O O Si Si O Si Si O O O Hf O Hf O Hf Hf Hf Hf Hf O O O O O Hf O O O O O O O Hf O Hf O Hf O Hf O O Hf O Hf O Hf O O O Hf O O O O Hf O O O O O Hf O Hf Hf O O O Hf O Hf O O O O Hf O Hf O O O O Ta O O O Ta O O O Dy O O O O O O O O Ta Ta Ta Ta O O O Dy O", "tags": "01110110011110011111010011011001010100000110011000001100011110110000110111122212122222121112121122212221112212111122212212121121121111112222212111111111111111111111111111", "positions_angstrom": [[8.967, 6.445, 8.383], [10.452, 0.416, 13.242], [1.374, 3.66, 12.088], [4.994, 6.772, 9.976], [9.405, 0.626, 8.269], [8.878, 8.826, 12.527], [9.154, 4.692, 10.4], [9.169, 3.607, 6.514], [5.308, 5.463, 5.556], [5.556, 2.634, 13.602], [7.144, 7.106, 13.296], [8.291, 7.361, 12.163], [2.772, 7.303, 11.23], [7.286, 8.563, 8.147], [1.901, 3.538, 7.796], [9.986, 9.916, 12.089], [7.243, 0.364, 9.536], [2.026, 4.342, 9.188], [8.817, 10.498, 9.574], [2.624, 9.499, 9.758], [4.008, 9.13, 7.636], [3.614, 4.701, 9.338], [6.119, 5.39, 7.988], [0.86, 5.498, 9.057], [3.068, 9.77, 12.21], [5.766, 8.378, 15.82], [3.455, 10.267, 8.632], [7.572, 4.025, 12.379], [2.24, 8.806, 11.14], [6.698, 5.622, 6.436], [3.082, 10.198, 5.474], [9.456, 0.463, 10.959], [2.336, 0.606, 7.808], [4.674, 9.57, 12.488], [7.866, 4.524, 6.089], [2.387, 2.519, 12.602], [9.377, 0.523, 6.642], [7.292, 7.122, 6.081], [1.704, 3.716, 6.194], [3.676, 7.601, 5.34], [1.979, 0.696, 6.213], [0.726, 9.014, 11.559], [9.275, 6.095, 12.499], [3.804, 6.419, 7.52], [4.608, 0.813, 9.154], [5.028, 1.439, 14.625], [4.89, 7.984, 12.492], [8.884, 2.026, 6.19], [8.414, 7.812, 9.058], [9.402, 3.874, 8.1], [4.685, 5.792, 8.711], [0.396, 0.261, 6.065], [1.481, 3.524, 10.462], [1.814, 4.984, 12.831], [2.661, 4.949, 5.631], [9.754, 5.168, 9.004], [0.123, 4.007, 5.832], [10.189, 3.472, 12.499], [6.79, 2.597, 12.467], [4.527, 5.388, 12.215], [7.859, 7.363, 10.58], [7.172, 8.71, 6.513], [9.054, 4.575, 11.984], [6.097, 2.199, 11.037], [8.358, 9.813, 6.144], [4.127, 9.036, 6.019], [3.829, 6.07, 5.938], [2.122, 2.226, 5.637], [4.318, 6.757, 11.488], [5.86, 0.806, 10.222], [5.762, 9.239, 5.847], [9.428, 8.977, 9.426], [0.53, 3.766, 17.385], [9.245, 4.857, 16.715], [2.75, 7.294, 16.703], [3.867, 9.414, 23.125], [0.366, 5.533, 24.605], [2.114, 1.578, 24.228], [5.431, 0.408, 20.518], [7.363, 4.17, 23.135], [5.334, 5.813, 20.553], [2.116, 6.83, 24.233], [9.106, 5.581, 22.653], [7.368, 7.978, 24.659], [9.103, 0.33, 22.642], [0.365, 7.976, 24.655], [3.873, 9.72, 21.045], [0.365, 4.167, 23.13], [7.733, 1.87, 20.928], [0.776, 0.91, 17.231], [7.248, 9.716, 20.941], [5.618, 8.3, 22.844], [3.567, 1.961, 15.039], [2.114, 5.58, 22.649], [1.92, 9.482, 19.04], [0.27, 8.286, 19.503], [7.363, 2.725, 24.657], [7.365, 9.416, 23.125], [9.112, 3.054, 22.841], [7.445, 8.64, 19.227], [9.114, 8.3, 22.841], [0.364, 9.415, 23.126], [7.36, 0.283, 24.599], [0.369, 4.398, 20.94], [4.047, 3.169, 19.211], [0.341, 9.683, 21.097], [9.111, 1.58, 24.227], [5.614, 3.054, 22.843], [2.137, 0.286, 20.54], [5.617, 5.582, 22.651], [5.685, 4.398, 19.078], [8.963, 0.676, 15.69], [9.406, 1.98, 14.264], [8.726, 4.537, 18.68], [3.867, 0.28, 24.598], [2.117, 3.051, 22.838], [0.366, 2.724, 24.65], [9.329, 5.582, 20.525], [5.612, 0.331, 22.639], [3.866, 7.975, 24.655], [7.478, 4.572, 20.98], [2.116, 8.301, 22.841], [3.676, 6.844, 20.536], [5.617, 6.829, 24.238], [8.78, 1.579, 18.64], [2.015, 9.182, 16.843], [5.613, 1.576, 24.228], [3.785, 4.291, 20.996], [5.775, 1.901, 19.109], [0.357, 0.283, 24.598], [7.377, 3.158, 19.415], [1.11, 6.535, 18.747], [2.074, 5.697, 20.475], [0.241, 6.04, 16.225], [5.998, 1.044, 15.866], [8.956, 7.263, 19.391], [7.362, 5.534, 24.615], [9.114, 6.831, 24.237], [3.862, 2.723, 24.657], [3.865, 4.167, 23.132], [2.112, 0.328, 22.645], [3.858, 10.061, 16.883], [3.865, 5.533, 24.607], [3.653, 1.634, 20.474], [5.682, 9.946, 16.889], [5.629, 9.732, 18.828], [2.791, 4.763, 18.662], [1.772, 9.537, 15.025], [1.88, 5.72, 17.106], [6.337, 7.11, 19.559], [7.732, 6.121, 16.133], [4.836, 0.009, 13.804], [3.61, 4.269, 13.81], [9.282, 9.816, 19.312], [5.561, 10.152, 11.305], [8.845, 3.534, 15.365], [7.654, 9.557, 17.37], [7.835, 1.552, 13.066], [0.872, 2.204, 14.915], [3.098, 2.169, 17.788], [0.415, 1.6, 20.457], [9.29, 0.78, 20.595], [6.431, 6.783, 15.012], [1.728, 2.611, 16.584], [9.508, 0.157, 17.367], [0.426, 6.957, 21.025], [2.595, 4.333, 15.924], [5.129, 5.566, 14.988], [2.102, 0.685, 13.771], [10.465, 8.94, 17.344]]}, "structure_after_r2SCAN": {"cell_angstrom": [10.5, 10.5, 30.0], "elements": "O O Si O O O O Si O O O Si O O O Si O Si Si O O O O O O O Si O Si Si O O O Si O O Si O Si O Si O O O O Si O O Si O Si O O O O Si O O Si O O Si Si O O Si Si O Si Si O O O Hf O Hf O Hf Hf Hf Hf Hf O O O O O Hf O O O O O O O Hf O Hf O Hf O Hf O O Hf O Hf O Hf O O O Hf O O O O Hf O O O O O Hf O Hf Hf O O O Hf O Hf O O O O Hf O Hf O O O O Ta O O O Ta O O O Dy O O O O O O O O Ta Ta Ta Ta O O O Dy O", "tags": "01110110011110011111010011011001010100000110011000001100011110110000110111122212122222121112121122212221112212111122212212121121121111112222212111111111111111111111111111", "positions_angstrom": [[8.967, 6.445, 8.383], [10.554, 0.359, 13.258], [1.441, 3.639, 12.129], [5.022, 6.752, 9.98], [9.405, 0.626, 8.269], [8.934, 8.802, 12.536], [9.187, 4.658, 10.406], [9.169, 3.607, 6.514], [5.308, 5.463, 5.556], [5.654, 2.549, 13.667], [7.233, 7.089, 13.353], [8.342, 7.336, 12.177], [2.816, 7.262, 11.232], [7.286, 8.563, 8.147], [1.901, 3.538, 7.796], [10.044, 9.887, 12.093], [7.262, 0.332, 9.559], [2.028, 4.343, 9.192], [8.842, 10.487, 9.582], [2.656, 9.49, 9.775], [4.008, 9.13, 7.636], [3.615, 4.704, 9.33], [6.119, 5.39, 7.988], [0.86, 5.498, 9.057], [3.106, 9.692, 12.246], [5.96, 8.28, 15.923], [3.455, 10.267, 8.632], [7.631, 3.966, 12.397], [2.283, 8.766, 11.144], [6.698, 5.622, 6.436], [3.082, 10.198, 5.474], [9.508, 0.434, 10.965], [2.336, 0.606, 7.808], [4.717, 9.499, 12.496], [7.866, 4.524, 6.089], [2.443, 2.478, 12.627], [9.377, 0.523, 6.642], [7.292, 7.122, 6.081], [1.704, 3.716, 6.194], [3.676, 7.601, 5.34], [1.979, 0.696, 6.213], [0.76, 8.964, 11.54], [9.326, 6.062, 12.487], [3.804, 6.419, 7.52], [4.608, 0.813, 9.154], [5.132, 1.337, 14.676], [4.954, 7.919, 12.501], [8.884, 2.026, 6.19], [8.414, 7.812, 9.058], [9.402, 3.874, 8.1], [4.685, 5.792, 8.711], [0.396, 0.261, 6.065], [1.526, 3.545, 10.496], [1.903, 4.936, 12.909], [2.661, 4.949, 5.631], [9.754, 5.168, 9.004], [0.123, 4.007, 5.832], [10.258, 3.458, 12.529], [6.88, 2.521, 12.525], [4.568, 5.334, 12.216], [7.886, 7.362, 10.598], [7.172, 8.71, 6.513], [9.107, 4.533, 11.991], [6.15, 2.11, 11.115], [8.358, 9.813, 6.144], [4.127, 9.036, 6.019], [3.829, 6.07, 5.938], [2.122, 2.226, 5.637], [4.36, 6.708, 11.497], [5.867, 0.764, 10.23], [5.762, 9.239, 5.847], [9.445, 8.965, 9.407], [0.735, 3.679, 17.464], [9.43, 4.78, 16.819], [2.938, 7.196, 16.788], [4.104, 9.287, 23.251], [0.603, 5.406, 24.731], [2.352, 1.451, 24.354], [5.662, 0.282, 20.628], [7.6, 4.043, 23.261], [5.568, 5.682, 20.682], [2.353, 6.703, 24.359], [9.343, 5.454, 22.78], [7.605, 7.851, 24.786], [9.34, 0.203, 22.768], [0.602, 7.849, 24.782], [4.107, 9.607, 21.168], [0.602, 4.04, 23.256], [7.965, 1.745, 21.042], [0.982, 0.838, 17.33], [7.481, 9.588, 21.065], [5.855, 8.173, 22.97], [3.668, 1.856, 15.091], [2.351, 5.452, 22.776], [2.136, 9.381, 19.149], [0.495, 8.174, 19.622], [7.6, 2.598, 24.784], [7.602, 9.289, 23.251], [9.349, 2.927, 22.968], [7.672, 8.536, 19.349], [9.351, 8.173, 22.967], [0.601, 9.288, 23.253], [7.597, 0.156, 24.726], [0.594, 4.286, 21.061], [4.268, 3.062, 19.291], [0.566, 9.557, 21.219], [9.348, 1.453, 24.354], [5.85, 2.927, 22.97], [2.374, 0.151, 20.669], [5.854, 5.455, 22.778], [5.916, 4.289, 19.185], [9.173, 0.607, 15.791], [9.533, 1.908, 14.357], [8.943, 4.435, 18.789], [4.104, 0.153, 24.724], [2.354, 2.924, 22.965], [0.602, 2.596, 24.777], [9.563, 5.47, 20.641], [5.849, 0.204, 22.766], [4.103, 7.848, 24.782], [7.714, 4.439, 21.106], [2.352, 8.174, 22.967], [3.91, 6.709, 20.671], [5.854, 6.702, 24.364], [9.012, 1.473, 18.739], [2.227, 9.093, 16.947], [5.85, 1.449, 24.354], [4.016, 4.148, 21.101], [6.006, 1.786, 19.231], [0.594, 0.156, 24.724], [7.606, 3.047, 19.538], [1.319, 6.413, 18.872], [2.31, 5.574, 20.587], [0.412, 5.977, 16.358], [6.129, 0.923, 15.889], [9.189, 7.163, 19.513], [7.599, 5.406, 24.742], [9.351, 6.704, 24.363], [4.099, 2.596, 24.784], [4.102, 4.04, 23.258], [2.349, 0.201, 22.771], [4.075, 9.954, 17.047], [4.102, 5.406, 24.733], [3.856, 1.495, 20.512], [5.894, 9.847, 16.983], [5.866, 9.621, 18.941], [3.02, 4.667, 18.753], [1.983, 9.528, 15.151], [2.07, 5.624, 17.204], [6.596, 7.005, 19.758], [7.897, 6.008, 16.194], [4.909, -0.061, 13.808], [3.71, 4.204, 13.847], [9.503, 9.714, 19.427], [5.542, 10.081, 11.273], [9.016, 3.467, 15.462], [7.868, 9.485, 17.48], [7.953, 1.514, 13.145], [1.005, 2.119, 14.986], [3.336, 2.129, 17.813], [0.64, 1.486, 20.605], [9.528, 0.656, 20.732], [6.59, 6.682, 15.081], [1.916, 2.511, 16.646], [9.707, 0.065, 17.476], [0.664, 6.842, 21.146], [2.754, 4.265, 15.972], [5.276, 5.483, 14.997], [2.201, 0.624, 13.799], [10.686, 8.86, 17.464]]}, "notes_on_the_results": {"known_limit": "Where our DFT code holds a lanthanide's 4f shell in the core, it uses pslibrary's PAW files with an added f projector. That projector was set by agreement with VASP, so a repeat in VASP isn't wholly independent. "}, "run_times": ["melt and quench of 2 cells with the learned potential PET-MAD, 64 runs (170 atoms): 2,599 to 6,915 s each on 4 vCPUs (AMD EPYC, Intel Xeon).", "r²SCAN relaxation in our DFT code, 128 runs (170 atoms): 125 to 1,267 s each on 16 vCPUs (AMD EPYC, Intel Xeon).", "HSE06 single point in our DFT code, 4 runs (170 atoms): 543 to 1,200 s each on 16 vCPUs (AMD EPYC, Intel Xeon)."]}